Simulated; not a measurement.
{"material": "amorphous SiO₂/largely crystalline HfO₂ with an oxide layer of 50% Cs and 50% Te", "family": "dipole layers between amorphous silica and largely crystalline hafnia", "design": {"dopant": "Te", "codopant": "Cs", "share": 50}, "added_cations_1e14_per_cm2": {"Cs": 3.63, "Te": 3.63}, "method": "Learned potentials made this structure. NEP89 quenched the two films, and PET-MAD relaxed them, and then, with every mass set to 25 u, melted the middle of the stack at 5000 K, held it at 3200 K for 4.5 ps, cooled it to 1400 K in 9 ps and then to 100 K, and relaxed it. r²SCAN at 500 eV (PAW, Γ point, dipole correction) then relaxed it for up to 12 steps, towards 0.12 eV/Å. Atoms tagged 0 stayed where the potentials put them, and those tagged 2 moved as one body. The undoped stacks' and crystalline oxides' values were calculated beforehand in the DFT code, with the same PAW files. A threshold shift is the vacuum step of a blank, which is the same stack with a layer of HfO₂, less this stack's.", "check_against_measurements": "This method missed its check: for six elements, differences between mean shifts were 0.32 V off, where 0.25 was allowed and predicting no change gives 0.44. That supports a large change's direction, and not its size. The other quantities are unchecked. No measured shift was compared for Cs. No measured shift was compared for Te.", "limits": "There is no silicon channel, gate metal or fixed charge, and the layer was put at the interface by hand. The potentials have no explicit long-range electrostatics. PET-MAD's energies favour large dipoles more than r²SCAN's do, so it probably exaggerates differences between layers. The slab's free faces can set its gap. The melt's height is fixed by an assumed volume for each oxide, which the added thickness mostly repeats.", "note": "This is one small glass. Its step scatters from glass to glass by 0.6 to 1.2 V, depending on the layer, so only the mean of many is a prediction. A state's shares are as the DFT code divides it among the atoms, and another division would give other shares.", "zero_of_the_shifts": "The blank only adds HfO₂ to HfO₂, which should shift nothing, yet its vacuum step lies 0.26 ± 0.05 V from that of the stack with no layer, for an unknown cause. So the zero of these shifts is unsure by about that much, and those from the blank were mostly more negative than the measured ones.", "threshold_shift_of_all_cells_V": {"mean": -1.445, "standard_error": 0.093, "cells": 127, "mean_from_the_stack_with_no_layer": -1.183}, "r2SCAN": {"vacuum_step_hafnia_less_silica_eV": -0.272, "slab_gap_eV": 3.205, "highest_filled_state_shares": {"O": 0.95, "Si": 0.0, "Hf": 0.05, "Cs": 0.0, "Te": 0.0}, "lowest_empty_state_shares": {"O": 0.46, "Si": 0.05, "Hf": 0.0, "Cs": 0.01, "Te": 0.49}, "threshold_shift_V": -1.273, "largest_force_left_eV_per_angstrom": 0.068, "dopants": {"Cs": {"effective_coordination_number": 6.26, "oxygen_bond_angstrom": 3.125, "share_of_its_oxygens_on_Si": 0.62, "share_of_its_oxygens_on_Hf": 0.29}, "Te": {"effective_coordination_number": 3.66, "oxygen_bond_angstrom": 1.976, "share_of_its_oxygens_on_Si": 0.53, "share_of_its_oxygens_on_Hf": 0.33}}, "Si_O_Si_bridges": 43, "oxygens_on_one_Si": 10, "O_O_bonds": 0}, "structure_from_the_learned_potentials": {"cell_angstrom": [10.5, 10.5, 30.0], "elements": "O Si Si Si O O O Si O O O O O O O Si O O Si Si O O Si O O Si O O Si O Si O Si O Si O O O Si O O O O O Si Si O O O Si O O O O Si O O Si O O O O O Si O Si O Si Si Si O O O O O Hf O Hf O O Hf Hf Hf Hf Hf O O O Hf O O O O Hf O Hf O O O O O O O O O O O O O Hf O Hf Hf O Hf Hf O O O O Hf Hf O O O Hf O O Hf O Hf Hf Hf O O O Hf O O O O Hf O O O O O Cs O O O Cs Te O Te O O Cs Te Cs Te O", "tags": "111010100110101011000100100011101000011111101111011010101000010100111010111121111111212121222221221212221222122122211111211122211122221122122121111111111111111111", "positions_angstrom": [[8.089, 6.611, 12.975], [6.219, 10.109, 9.844], [9.4, 6.957, 13.845], [6.634, 8.382, 7.311], [3.126, 1.583, 11.114], [3.826, 2.789, 8.626], [6.85, 1.096, 9.846], [9.465, 2.589, 8.079], [0.504, 2.255, 7.615], [4.284, 9.824, 12.51], [2.048, 4.865, 15.134], [0.215, 10.23, 7.572], [0.18, 7.466, 12.974], [9.564, 5.928, 5.891], [6.799, 9.632, 13.753], [0.152, 10.073, 5.937], [0.702, 3.287, 10.579], [8.96, 0.524, 14.405], [8.408, 1.641, 5.642], [4.251, 2.934, 7.086], [5.741, 6.997, 7.313], [7.016, 2.125, 15.111], [5.97, 5.375, 7.234], [7.142, 5.053, 6.17], [10.339, 8.164, 10.488], [5.689, 0.572, 5.904], [8.088, 7.968, 6.768], [10.138, 7.206, 8.202], [10.459, 1.886, 10.664], [9.984, 5.677, 14.641], [7.302, 5.112, 10.045], [8.391, 1.663, 7.277], [3.79, 2.886, 10.255], [6.766, 9.087, 8.753], [2.854, 0.858, 5.95], [1.548, 0.157, 5.278], [4.211, 0.313, 5.234], [1.01, 0.826, 9.831], [10.11, 6.742, 9.732], [5.539, 7.523, 12.914], [6.379, 5.877, 11.12], [4.619, 10.277, 9.699], [5.266, 2.923, 10.885], [4.683, 4.481, 6.787], [5.78, 9.083, 12.594], [0.704, 4.545, 14.306], [8.954, 8.324, 14.71], [9.288, 2.033, 9.57], [3.076, 2.492, 6.025], [6.499, 6.156, 12.738], [0.865, 5.822, 10.247], [6.43, 4.784, 8.67], [8.686, 5.969, 9.926], [9.149, 4.119, 7.682], [0.08, 8.758, 11.967], [2.651, 0.53, 7.56], [0.052, 3.088, 14.55], [9.586, 7.378, 6.668], [9.504, 0.503, 5.243], [8.792, 3.213, 5.243], [6.974, 1.133, 5.053], [3.01, 4.217, 10.8], [6.045, 9.573, 6.398], [8.431, 9.594, 13.788], [5.433, 1.809, 6.941], [8.686, 4.574, 6.188], [9.91, 1.581, 12.124], [6.775, 2.324, 10.906], [1.436, 4.586, 11.131], [1.196, 0.878, 8.194], [7.686, 3.642, 10.642], [10.424, 8.464, 5.771], [8.399, 10.461, 20.966], [10.253, 2.714, 19.33], [1.392, 5.222, 20.956], [10.168, 9.351, 20.789], [10.154, 1.318, 23.132], [3.155, 4.048, 20.825], [4.937, 7.948, 21.218], [8.449, 2.708, 21.252], [4.904, 1.459, 19.472], [10.136, 4.106, 20.792], [3.17, 9.312, 20.765], [6.642, 9.364, 20.729], [6.654, 5.097, 24.52], [3.132, 5.366, 19.201], [4.906, 9.049, 24.884], [4.86, 2.695, 21.235], [4.906, 7.681, 23.414], [1.617, 6.411, 17.423], [3.15, 3.847, 22.934], [6.654, 6.565, 23.126], [10.158, 3.847, 22.937], [10.154, 5.096, 24.523], [3.152, 1.318, 23.129], [8.448, 1.468, 19.56], [4.901, 3.8, 24.885], [1.407, 9.046, 24.886], [6.664, 2.716, 19.405], [10.153, 6.566, 23.13], [6.725, 5.494, 19.236], [1.406, 3.799, 24.897], [1.403, 0.989, 24.947], [8.404, 0.992, 24.946], [6.541, 9.337, 11.22], [8.401, 6.244, 24.944], [6.661, 3.845, 22.937], [4.905, 0.99, 24.939], [8.338, 1.635, 17.445], [4.905, 2.431, 23.413], [6.662, 9.094, 22.931], [1.432, 1.406, 19.781], [1.404, 7.681, 23.411], [1.403, 6.242, 24.944], [8.405, 7.683, 23.412], [1.287, 6.708, 19.521], [5.256, 1.706, 17.294], [1.365, 7.954, 21.227], [10.268, 0.25, 19.247], [1.431, 2.71, 21.326], [10.154, 10.343, 24.517], [4.936, 6.704, 19.497], [4.918, 10.479, 20.923], [8.384, 5.238, 21.156], [3.156, 6.567, 23.13], [6.657, 10.346, 24.516], [10.156, 9.095, 22.93], [1.428, 10.466, 21.171], [6.64, 4.104, 20.814], [8.395, 7.962, 21.286], [1.404, 2.434, 23.42], [8.406, 2.435, 23.418], [3.153, 10.342, 24.516], [8.409, 3.801, 24.895], [6.666, 7.954, 19.264], [10.096, 7.976, 19.291], [3.153, 5.095, 24.521], [6.658, 1.317, 23.126], [10.017, 5.497, 19.241], [4.906, 6.243, 24.947], [8.408, 9.049, 24.887], [8.387, 6.675, 19.736], [3.154, 9.094, 22.929], [4.877, 5.248, 20.95], [6.071, 5.031, 13.724], [6.672, 0.226, 19.103], [3.072, 0.233, 19.21], [7.315, 4.806, 16.443], [3.154, 7.881, 19.35], [1.156, 4.768, 12.708], [4.493, 6.232, 17.216], [2.912, 7.645, 14.559], [6.818, 0.884, 16.62], [7.123, 1.706, 12.37], [8.592, 2.28, 13.606], [1.396, 9.66, 12.222], [3.102, 2.71, 19.296], [0.6, 0.785, 16.376], [3.08, 10.158, 10.94], [4.274, 2.888, 13.995], [2.956, 5.108, 17.218], [9.15, 9.45, 12.355]]}, "structure_after_r2SCAN": {"cell_angstrom": [10.5, 10.5, 30.0], "elements": "O Si Si Si O O O Si O O O O O O O Si O O Si Si O O Si O O Si O O Si O Si O Si O Si O O O Si O O O O O Si Si O O O Si O O O O Si O O Si O O O O O Si O Si O Si Si Si O O O O O Hf O Hf O O Hf Hf Hf Hf Hf O O O Hf O O O O Hf O Hf O O O O O O O O O O O O O Hf O Hf Hf O Hf Hf O O O O Hf Hf O O O Hf O O Hf O Hf Hf Hf O O O Hf O O O O Hf O O O O O Cs O O O Cs Te O Te O O Cs Te Cs Te O", "tags": "111010100110101011000100100011101000011111101111011010101000010100111010111121111111212121222221221212221222122122211111211122211122221122122121111111111111111111", "positions_angstrom": [[8.087, 6.736, 12.916], [6.236, 10.14, 9.832], [9.393, 7.06, 13.806], [6.634, 8.382, 7.311], [3.129, 1.598, 11.096], [3.826, 2.789, 8.626], [6.856, 1.13, 9.834], [9.465, 2.589, 8.079], [0.504, 2.255, 7.615], [4.309, 9.914, 12.49], [2.036, 5.102, 15.068], [0.215, 10.23, 7.572], [0.182, 7.554, 12.94], [9.564, 5.928, 5.891], [6.806, 9.714, 13.743], [0.152, 10.073, 5.937], [0.706, 3.338, 10.475], [8.958, 0.632, 14.387], [8.408, 1.641, 5.642], [4.251, 2.934, 7.086], [5.741, 6.997, 7.313], [7.12, 2.331, 15.024], [5.97, 5.375, 7.234], [7.142, 5.053, 6.17], [10.31, 8.221, 10.47], [5.689, 0.572, 5.904], [8.088, 7.968, 6.768], [10.138, 7.206, 8.202], [10.481, 1.926, 10.656], [9.945, 5.764, 14.585], [7.305, 5.144, 10.039], [8.391, 1.663, 7.277], [3.794, 2.906, 10.26], [6.766, 9.087, 8.753], [2.854, 0.858, 5.95], [1.548, 0.157, 5.278], [4.211, 0.313, 5.234], [1.02, 0.844, 9.821], [10.108, 6.781, 9.743], [5.54, 7.592, 12.892], [6.379, 5.958, 11.072], [4.634, 10.305, 9.676], [5.272, 2.944, 10.88], [4.683, 4.481, 6.787], [5.8, 9.152, 12.589], [0.696, 4.656, 14.295], [8.963, 8.422, 14.679], [9.29, 2.041, 9.569], [3.076, 2.492, 6.025], [6.513, 6.241, 12.691], [0.879, 5.882, 10.244], [6.43, 4.784, 8.67], [8.695, 5.989, 9.916], [9.149, 4.119, 7.682], [0.077, 8.844, 11.936], [2.651, 0.53, 7.56], [0.079, 3.199, 14.61], [9.586, 7.378, 6.668], [9.504, 0.503, 5.243], [8.792, 3.213, 5.243], [6.974, 1.133, 5.053], [3.009, 4.24, 10.793], [6.045, 9.573, 6.398], [8.442, 9.705, 13.773], [5.433, 1.809, 6.941], [8.686, 4.574, 6.188], [9.992, 1.649, 12.128], [6.789, 2.354, 10.906], [1.426, 4.612, 11.105], [1.196, 0.878, 8.194], [7.687, 3.681, 10.636], [10.424, 8.464, 5.771], [8.488, 11.102, 20.794], [10.341, 3.337, 19.192], [1.495, 5.868, 20.799], [10.27, 9.974, 20.635], [10.254, 1.969, 22.974], [3.26, 4.68, 20.688], [5.033, 8.584, 21.052], [8.542, 3.361, 21.089], [4.98, 2.085, 19.321], [10.234, 4.744, 20.646], [3.262, 9.935, 20.598], [6.745, 9.973, 20.579], [6.754, 5.748, 24.362], [3.25, 5.986, 19.062], [5.005, 9.7, 24.727], [4.968, 3.341, 21.073], [5.006, 8.332, 23.257], [1.694, 6.918, 17.267], [3.25, 4.497, 22.777], [6.754, 7.215, 22.968], [10.257, 4.497, 22.78], [10.254, 5.746, 24.365], [3.252, 1.968, 22.971], [8.583, 2.099, 19.41], [5.001, 4.45, 24.727], [1.507, 9.696, 24.728], [6.768, 3.315, 19.241], [10.253, 7.216, 22.972], [6.815, 6.104, 19.079], [1.506, 4.45, 24.739], [1.503, 1.639, 24.789], [8.504, 1.643, 24.788], [6.559, 9.378, 11.21], [8.5, 6.894, 24.786], [6.761, 4.495, 22.779], [5.005, 1.641, 24.781], [8.439, 2.083, 17.31], [5.004, 3.082, 23.256], [6.761, 9.745, 22.774], [1.53, 2.034, 19.636], [1.503, 8.331, 23.254], [1.503, 6.893, 24.786], [8.505, 8.333, 23.254], [1.386, 7.322, 19.356], [5.348, 2.174, 17.158], [1.477, 8.598, 21.048], [10.382, 0.864, 19.102], [1.532, 3.36, 21.162], [10.254, 10.993, 24.36], [5.036, 7.317, 19.368], [5.028, 11.114, 20.748], [8.477, 5.883, 21.006], [3.256, 7.217, 22.972], [6.756, 10.996, 24.358], [10.256, 9.746, 22.773], [1.53, 11.11, 21.023], [6.744, 4.721, 20.657], [8.494, 8.604, 21.114], [1.503, 3.084, 23.263], [8.506, 3.086, 23.261], [3.253, 10.993, 24.358], [8.509, 4.451, 24.738], [6.753, 8.572, 19.106], [10.201, 8.599, 19.131], [3.253, 5.745, 24.363], [6.758, 1.967, 22.969], [10.115, 6.116, 19.098], [5.006, 6.893, 24.789], [8.507, 9.7, 24.73], [8.483, 7.29, 19.576], [3.253, 9.745, 22.772], [4.984, 5.89, 20.82], [6.121, 5.072, 13.638], [6.773, 0.809, 18.899], [3.158, 0.846, 19.049], [7.311, 5.05, 16.376], [3.265, 8.503, 19.168], [1.11, 4.777, 12.669], [4.52, 6.665, 16.938], [2.859, 7.918, 14.491], [6.9, 1.207, 16.676], [7.158, 1.751, 12.363], [8.586, 2.402, 13.612], [1.417, 9.722, 12.177], [3.217, 3.336, 19.151], [0.7, 0.81, 16.258], [3.114, 10.183, 10.923], [4.282, 3.042, 14.025], [3.004, 5.572, 17.126], [9.163, 9.552, 12.337]]}, "run_times": ["melt and quench of 2 cells with the learned potential PET-MAD, 64 runs (162 atoms): 2,031 to 5,428 s each on 4 vCPUs (AMD EPYC, Intel Xeon).", "r²SCAN relaxation, 127 runs (162 atoms): 138 to 1,164 s each on 16 vCPUs (AMD EPYC, Intel Xeon).", "HSE06 single point, 4 runs (162 atoms): 661 to 1,314 s each on 16 vCPUs (AMD EPYC, Intel Xeon)."]}